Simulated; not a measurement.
{"material": "amorphous Ti₀.₇Be₀.₃O₁.₇ on Si", "family": "amorphous insulators on silicon, germanium and other cubic channels", "design": {"channel": "Si", "host": "Ti", "guest": "Be", "share": 0.3, "nitrogen": 0}, "what": "one periodic stack of amorphous Ti₀.₇Be₀.₃O₁.₇ and Si(001), with two interfaces", "formula": "Be14Ti32O94Si88", "method": "A stack is periodic, with two abrupt interfaces on Si(001), and has no native oxide, interlayer, hydrogen or fixed charge. The insulator has just enough extra anions to take the electrons of the faces' cut bonds. The insulator was melted and quenched between the faces by the learned potential PET-MAD, with every mass set to 25 u, under restraints that keep the channel whole, its back bonds free of anions, the anions apart and the film unpolarised. Then r²SCAN relaxed it for up to about eight steps at one k-point, with the channel's inner planes held, and lined up the two sides by the potentials at their atoms. The insulator's edges are medians over 6 cells of the glass alone, which PET-MAD quenched and r²SCAN relaxed. They are from PBE0 with 1/ε∞ of exact exchange, in one snapshot of PET-MAD's zero-point and 300 K vibrations. The channel's edges are HSE06's at r²SCAN's lattice, with the valence edge raised as spin–orbit coupling raises r²SCAN's. The code is our DFT code, but for the channel's lattice and spin–orbit shift and the glass's ε∞, which are VASP's.", "check_against_measurements": {"summary": "This method failed its check, against internal photoemission from one group on 12 channels and photoemission from seven groups on silicon. Between channels, a change in the insulator's conduction edge over the channel's valence edge was 0.68 eV off (root mean square), where 0.5 was allowed and predicting no change gives 0.70. A change of insulator was 0.69 eV off for electrons, against 0.64, and 0.87 for holes, against 0.92. Without silica, both were about twice as far off as predicting no change. Against internal photoemission, the conduction edges of insulators other than silica lay 0.5 eV too low on silicon, on average, and 0.5 eV too high on germanium. Barriers for holes were 0.7 eV too high on average, and Al₂O₃'s and HfO₂'s on silicon 0.9 to 2.3 eV too high. Nine of the alloy channels weren't compared, SiGe among them. The channel's gap, which the barrier for electrons subtracts, is unchecked, as are the density, the permittivity and the bonds.", "properties": {}}, "caveats": ["The potential feels no long-range field, and it sets where the ions near the interface end up, and so the interface's dipole. Melting eight pairs again in r²SCAN moved their mean barriers by up to 0.7 eV, and the standard errors leave that out.", "A stack has a gap if r²SCAN gives it over 0.3 eV at its one k-point. The others are averaged in, and the mean is unsound if they are the majority.", "By our own rule, a cell is partly crystallised if its cations' strongest Bragg peak is over half a perfect crystal's. Glassy ones have 0.15 to 0.4 of it, and some lie between.", "The hybrid's gaps of these glasses can miss those of real films by about 2 eV either way. Silica's is 9.9 eV against a measured 8.9 (Afanas'ev and Stesmans, 2000)."], "against_photoemission": "This very pair wasn't compared. In the check's TiO₂ on Si, the barrier for holes is 1.13 eV above one group's measured value. This design may miss by another amount.", "this_stack": {"electron_barrier_ev": null, "hole_barrier_ev": null, "r2scan_gap_at_one_k_point_ev": 0.105}, "mean_of_all_stacks": {"electron_barrier_ev": null, "hole_barrier_ev": null, "percent_with_a_gap": 20.0}, "partly_crystallised": false, "strongest_bragg_peak_of_the_cations": 0.149, "mean_atom_of_the_channel_faces": {"bonds_to_insulator_anions": 2.0, "bonds_to_insulator_cations": 0.0, "bonds_along_the_face": 0.0, "share_with_under_four_bonds": 0.0}, "largest_force_left_ev_angstrom": 0.151, "quench_ps": 13.8, "structure_from_learned_potential": {"lattice_angstrom": [[10.88, 0.0, 0.0], [0.0, 10.88, 0.0], [0.0, 0.0, 30.746]], "sites_fractional": [["Si", 0.0209, 0.0236, 0.4389], ["Si", 0.2414, 0.2179, 0.4442], ["Si", 0.0081, 0.5274, 0.4366], ["Si", 0.2142, 0.7316, 0.4448], ["Si", 0.5196, 0.0333, 0.443], ["Si", 0.7427, 0.2244, 0.4415], ["Si", 0.536, 0.5245, 0.4493], ["Si", 0.7434, 0.736, 0.4451], ["Si", 0.1291, 0.3724, 0.4027], ["Si", 0.3794, 0.1274, 0.3947], ["Si", 0.1257, 0.876, 0.397], ["Si", 0.3778, 0.6265, 0.406], ["Si", 0.6312, 0.3775, 0.4018], ["Si", 0.8778, 0.124, 0.3948], ["Si", 0.6251, 0.8775, 0.4027], ["Si", 0.872, 0.6352, 0.3936], ["Si", 0.004, 0.2548, 0.3543], ["Si", 0.2531, 0.9993, 0.3531], ["Si", 0.0016, 0.7554, 0.3519], ["Si", 0.2541, 0.5005, 0.3577], ["Si", 0.5042, 0.2576, 0.3542], ["Si", 0.7482, 0.996, 0.3544], ["Si", 0.4987, 0.7516, 0.3575], ["Si", 0.7498, 0.4994, 0.3538], ["Si", 0.125, 0.125, 0.3096], ["Si", 0.375, 0.375, 0.3096], ["Si", 0.125, 0.625, 0.3096], ["Si", 0.375, 0.875, 0.3096], ["Si", 0.625, 0.125, 0.3096], ["Si", 0.875, 0.375, 0.3096], ["Si", 0.625, 0.625, 0.3096], ["Si", 0.875, 0.875, 0.3096], ["Si", 0.0, 0.0, 0.2654], ["Si", 0.25, 0.25, 0.2654], ["Si", 0.0, 0.5, 0.2654], ["Si", 0.25, 0.75, 0.2654], ["Si", 0.5, 0.0, 0.2654], ["Si", 0.75, 0.25, 0.2654], ["Si", 0.5, 0.5, 0.2654], ["Si", 0.75, 0.75, 0.2654], ["Si", 0.125, 0.375, 0.2212], ["Si", 0.375, 0.125, 0.2212], ["Si", 0.125, 0.875, 0.2212], ["Si", 0.375, 0.625, 0.2212], ["Si", 0.625, 0.375, 0.2212], ["Si", 0.875, 0.125, 0.2212], ["Si", 0.625, 0.875, 0.2212], ["Si", 0.875, 0.625, 0.2212], ["Si", 0.0, 0.25, 0.1769], ["Si", 0.25, 0.0, 0.1769], ["Si", 0.0, 0.75, 0.1769], ["Si", 0.25, 0.5, 0.1769], ["Si", 0.5, 0.25, 0.1769], ["Si", 0.75, 0.0, 0.1769], ["Si", 0.5, 0.75, 0.1769], ["Si", 0.75, 0.5, 0.1769], ["Si", 0.125, 0.125, 0.1327], ["Si", 0.375, 0.375, 0.1327], ["Si", 0.125, 0.625, 0.1327], ["Si", 0.375, 0.875, 0.1327], ["Si", 0.625, 0.125, 0.1327], ["Si", 0.875, 0.375, 0.1327], ["Si", 0.625, 0.625, 0.1327], ["Si", 0.875, 0.875, 0.1327], ["Si", 0.9959, 0.0044, 0.0904], ["Si", 0.2492, 0.2514, 0.0867], ["Si", 0.0002, 0.4988, 0.0872], ["Si", 0.2493, 0.7499, 0.0874], ["Si", 0.4975, 0.0028, 0.0857], ["Si", 0.7455, 0.2514, 0.087], ["Si", 0.4934, 0.5041, 0.0893], ["Si", 0.7474, 0.7509, 0.0897], ["Si", 0.1223, 0.3746, 0.0406], ["Si", 0.3705, 0.1276, 0.0396], ["Si", 0.1167, 0.877, 0.0477], ["Si", 0.3704, 0.6225, 0.0414], ["Si", 0.6115, 0.3776, 0.0454], ["Si", 0.874, 0.1247, 0.0439], ["Si", 0.6247, 0.8713, 0.0435], ["Si", 0.8688, 0.6239, 0.0462], ["Si", 0.011, 0.2306, 0.997], ["Si", 0.2114, 0.0199, 0.002], ["Si", 0.9829, 0.7609, 0.0038], ["Si", 0.2649, 0.4796, 0.9948], ["Si", 0.4767, 0.2768, 0.996], ["Si", 0.781, 0.9672, 0.0023], ["Si", 0.5199, 0.7257, 0.9995], ["Si", 0.7213, 0.5196, 0.0036], ["O", 0.4614, 0.7747, 0.9543], ["O", 0.977, 0.245, 0.7171], ["Be", 0.6544, 0.0039, 0.5766], ["Be", 0.1385, 0.6457, 0.9317], ["O", 0.3351, 0.8886, 0.8706], ["Ti", 0.8041, 0.5353, 0.8399], ["Ti", 0.2149, 0.2601, 0.6353], ["O", 0.606, 0.0578, 0.7838], ["O", 0.5146, 0.8146, 0.8145], ["O", 0.7221, 0.1283, 0.5837], ["O", 0.5397, 0.3377, 0.5895], ["Ti", 0.6535, 0.9376, 0.8195], ["O", 0.1769, 0.176, 0.6838], ["Be", 0.802, 0.5783, 0.613], ["O", 0.1783, 0.4361, 0.6361], ["Ti", 0.3572, 0.1003, 0.6948], ["Be", 0.5396, 0.6945, 0.6923], ["Ti", 0.8863, 0.9003, 0.5292], ["O", 0.9562, 0.2833, 0.9518], ["O", 0.1859, 0.7451, 0.7186], ["O", 0.0555, 0.6867, 0.9678], ["O", 0.3166, 0.23, 0.4886], ["O", 0.7761, 0.4512, 0.9617], ["O", 0.0742, 0.0686, 0.776], ["O", 0.7346, 0.4254, 0.5528], ["O", 0.9946, 0.7927, 0.5561], ["O", 0.02, 0.2148, 0.8555], ["O", 0.3104, 0.6858, 0.6531], ["Ti", 0.2053, 0.5678, 0.6869], ["O", 0.8778, 0.654, 0.7491], ["Ti", 0.5467, 0.4264, 0.8393], ["Ti", 0.6346, 0.1112, 0.9214], ["Ti", 0.0785, 0.5019, 0.5901], ["O", 0.8401, 0.1882, 0.7987], ["O", 0.6341, 0.128, 0.455], ["O", 0.9385, 0.8191, 0.6428], ["O", 0.6362, 0.0038, 0.8706], ["O", 0.1505, 0.7258, 0.8902], ["Be", 0.0863, 0.0541, 0.5779], ["Ti", 0.1217, 0.2073, 0.743], ["O", 0.2215, 0.796, 0.4928], ["O", 0.7865, 0.7025, 0.5912], ["O", 0.227, 0.2245, 0.9012], ["O", 0.4818, 0.4123, 0.6767], ["O", 0.6232, 0.6232, 0.9864], ["O", 0.2187, 0.5213, 0.9449], ["O", 0.5974, 0.3277, 0.7409], ["Ti", 0.3678, 0.9687, 0.591], ["O", 0.2587, 0.8477, 0.8], ["O", 0.9241, 0.4476, 0.8765], ["O", 0.4786, 0.0331, 0.9328], ["O", 0.1154, 0.6209, 0.4534], ["O", 0.0896, 0.0059, 0.8673], ["Ti", 0.8314, 0.356, 0.9178], ["O", 0.3344, 0.9537, 0.6514], ["O", 0.1651, 0.6265, 0.5675], ["O", 0.751, 0.2228, 0.9002], ["O", 0.3344, 0.2249, 0.7405], ["Be", 0.9247, 0.7352, 0.601], ["Ti", 0.1348, 0.878, 0.7556], ["O", 0.6981, 0.9188, 0.6772], ["O", 0.9157, 0.4979, 0.4775], ["O", 0.1194, 0.3295, 0.7816], ["O", 0.3523, 0.7986, 0.5704], ["O", 0.3006, 0.4876, 0.7199], ["O", 0.8929, 0.0703, 0.6542], ["O", 0.1268, 0.1221, 0.4526], ["Ti", 0.4347, 0.6816, 0.6016], ["O", 0.7445, 0.1307, 0.7192], ["O", 0.9513, 0.5802, 0.6143], ["O", 0.1122, 0.1232, 0.9852], ["O", 0.7074, 0.8058, 0.7718], ["O", 0.0567, 0.5228, 0.7079], ["Ti", 0.3249, 0.821, 0.6935], ["Ti", 0.8428, 0.2268, 0.6823], ["Ti", 0.8717, 0.3915, 0.5186], ["O", 0.8384, 0.9483, 0.8175], ["O", 0.8123, 0.7835, 0.4881], ["Ti", 0.4248, 0.3712, 0.7399], ["O", 0.1713, 0.4392, 0.8604], ["Ti", 0.5507, 0.4862, 0.5553], ["O", 0.9104, 0.4528, 0.7972], ["O", 0.6922, 0.4657, 0.8763], ["O", 0.8106, 0.4041, 0.7064], ["O", 0.4586, 0.7655, 0.726], ["Be", 0.5987, 0.8775, 0.643], ["O", 0.8711, 0.2704, 0.6211], ["O", 0.7017, 0.5005, 0.6346], ["O", 0.7221, 0.8992, 0.5527], ["O", 0.381, 0.1007, 0.561], ["O", 0.5621, 0.2379, 0.9559], ["O", 0.6407, 0.6302, 0.4578], ["O", 0.5459, 0.9537, 0.6046], ["Ti", 0.6788, 0.2077, 0.7762], ["O", 0.5082, 0.4703, 0.4984], ["O", 0.9604, 0.9744, 0.4835], ["Be", 0.6478, 0.0368, 0.702], ["Ti", 0.1612, 0.8521, 0.8554], ["O", 0.14, 0.1774, 0.5958], ["Be", 0.1248, 0.1422, 0.8819], ["O", 0.6432, 0.5702, 0.8071], ["Be", 0.4971, 0.3061, 0.6402], ["O", 0.7285, 0.0269, 0.9581], ["O", 0.4086, 0.5274, 0.5863], ["Ti", 0.3867, 0.9065, 0.928], ["O", 0.5088, 0.058, 0.7018], ["Be", 0.8698, 0.1153, 0.6028], ["Ti", 0.8841, 0.7854, 0.7885], ["O", 0.0452, 0.8173, 0.8067], ["Ti", 0.9509, 0.0813, 0.8192], ["O", 0.4439, 0.0128, 0.4869], ["Be", 0.3794, 0.1201, 0.5114], ["O", 0.8468, 0.6951, 0.838], ["O", 0.4264, 0.4074, 0.8805], ["O", 0.0106, 0.3938, 0.5514], ["O", 0.9627, 0.8859, 0.733], ["O", 0.5438, 0.7453, 0.6461], ["Ti", 0.7082, 0.2916, 0.6], ["O", 0.6071, 0.281, 0.8245], ["O", 0.26, 0.9662, 0.7261], ["Ti", 0.6465, 0.4468, 0.6872], ["O", 0.1833, 0.9476, 0.5734], ["O", 0.9462, 0.0377, 0.5687], ["Ti", 0.8769, 0.9171, 0.6801], ["Ti", 0.586, 0.697, 0.7734], ["Be", 0.6884, 0.7569, 0.5635], ["Ti", 0.0414, 0.373, 0.834], ["O", 0.3643, 0.3712, 0.9768], ["O", 0.2502, 0.9417, 0.9592], ["O", 0.6551, 0.2704, 0.6566], ["Ti", 0.9198, 0.4995, 0.7383], ["O", 0.6131, 0.5992, 0.7179], ["O", 0.5745, 0.664, 0.5615], ["O", 0.818, 0.2627, 0.4857], ["O", 0.381, 0.2135, 0.6454], ["Ti", 0.2755, 0.3808, 0.9024], ["Ti", 0.1752, 0.7897, 0.5491], ["O", 0.8826, 0.8645, 0.9866], ["O", 0.4381, 0.4471, 0.7912], ["Be", 0.3816, 0.854, 0.8245]]}, "structure_after_r2scan": {"lattice_angstrom": [[10.88, 0.0, 0.0], [0.0, 10.88, 0.0], [0.0, 0.0, 30.746]], "sites_fractional": [["Si", 0.0213, 0.0196, 0.4366], ["Si", 0.2374, 0.2139, 0.4446], ["Si", 0.013, 0.5282, 0.4351], ["Si", 0.218, 0.7291, 0.4427], ["Si", 0.5212, 0.0325, 0.4433], ["Si", 0.7441, 0.2217, 0.4404], ["Si", 0.533, 0.5156, 0.446], ["Si", 0.7401, 0.7283, 0.4478], ["Si", 0.1293, 0.3697, 0.4029], ["Si", 0.3788, 0.126, 0.3957], ["Si", 0.1284, 0.874, 0.396], ["Si", 0.3777, 0.6225, 0.4046], ["Si", 0.6327, 0.3731, 0.4003], ["Si", 0.8781, 0.1216, 0.3939], ["Si", 0.627, 0.8751, 0.4049], ["Si", 0.8727, 0.6366, 0.3948], ["Si", 0.0038, 0.2541, 0.354], ["Si", 0.2542, 0.9999, 0.3527], ["Si", 0.001, 0.7549, 0.3517], ["Si", 0.2522, 0.4986, 0.3569], ["Si", 0.5026, 0.2548, 0.3538], ["Si", 0.7467, 0.9937, 0.3545], ["Si", 0.5006, 0.7513, 0.3576], ["Si", 0.7509, 0.5004, 0.3538], ["Si", 0.125, 0.125, 0.3096], ["Si", 0.375, 0.375, 0.3096], ["Si", 0.125, 0.625, 0.3096], ["Si", 0.375, 0.875, 0.3096], ["Si", 0.625, 0.125, 0.3096], ["Si", 0.875, 0.375, 0.3096], ["Si", 0.625, 0.625, 0.3096], ["Si", 0.875, 0.875, 0.3096], ["Si", 0.0, 0.0, 0.2654], ["Si", 0.25, 0.25, 0.2654], ["Si", 0.0, 0.5, 0.2654], ["Si", 0.25, 0.75, 0.2654], ["Si", 0.5, 0.0, 0.2654], ["Si", 0.75, 0.25, 0.2654], ["Si", 0.5, 0.5, 0.2654], ["Si", 0.75, 0.75, 0.2654], ["Si", 0.125, 0.375, 0.2212], ["Si", 0.375, 0.125, 0.2212], ["Si", 0.125, 0.875, 0.2212], ["Si", 0.375, 0.625, 0.2212], ["Si", 0.625, 0.375, 0.2212], ["Si", 0.875, 0.125, 0.2212], ["Si", 0.625, 0.875, 0.2212], ["Si", 0.875, 0.625, 0.2212], ["Si", 0.0, 0.25, 0.1769], ["Si", 0.25, 0.0, 0.1769], ["Si", 0.0, 0.75, 0.1769], ["Si", 0.25, 0.5, 0.1769], ["Si", 0.5, 0.25, 0.1769], ["Si", 0.75, 0.0, 0.1769], ["Si", 0.5, 0.75, 0.1769], ["Si", 0.75, 0.5, 0.1769], ["Si", 0.125, 0.125, 0.1327], ["Si", 0.375, 0.375, 0.1327], ["Si", 0.125, 0.625, 0.1327], ["Si", 0.375, 0.875, 0.1327], ["Si", 0.625, 0.125, 0.1327], ["Si", 0.875, 0.375, 0.1327], ["Si", 0.625, 0.625, 0.1327], ["Si", 0.875, 0.875, 0.1327], ["Si", 0.9979, 0.0025, 0.0899], ["Si", 0.2506, 0.2505, 0.087], ["Si", 0.0012, 0.4983, 0.0873], ["Si", 0.2504, 0.7491, 0.0873], ["Si", 0.4991, 0.0018, 0.0864], ["Si", 0.7467, 0.2504, 0.0871], ["Si", 0.4948, 0.5033, 0.089], ["Si", 0.7505, 0.7483, 0.09], ["Si", 0.125, 0.3745, 0.0406], ["Si", 0.3725, 0.1258, 0.0401], ["Si", 0.1193, 0.8749, 0.0466], ["Si", 0.3728, 0.6234, 0.0405], ["Si", 0.6147, 0.3773, 0.045], ["Si", 0.8745, 0.1238, 0.0435], ["Si", 0.6281, 0.8714, 0.0448], ["Si", 0.8719, 0.6229, 0.0454], ["Si", 0.0162, 0.2277, 0.9985], ["Si", 0.2159, 0.0185, 0.0018], ["Si", 0.9846, 0.7606, 0.0029], ["Si", 0.2688, 0.4775, 0.9948], ["Si", 0.4788, 0.2747, 0.9971], ["Si", 0.7823, 0.965, 0.0026], ["Si", 0.5263, 0.7277, 0.0006], ["Si", 0.7236, 0.5197, 0.0035], ["O", 0.4743, 0.787, 0.9556], ["O", 0.9986, 0.2477, 0.715], ["Be", 0.6749, 0.0088, 0.5753], ["Be", 0.1404, 0.6421, 0.9309], ["O", 0.3471, 0.8687, 0.8695], ["Ti", 0.8151, 0.5347, 0.8378], ["Ti", 0.2335, 0.2631, 0.634], ["O", 0.6231, 0.0605, 0.7832], ["O", 0.5293, 0.8141, 0.8112], ["O", 0.7433, 0.133, 0.5834], ["O", 0.5564, 0.3365, 0.5883], ["Ti", 0.671, 0.9367, 0.8181], ["O", 0.1922, 0.1742, 0.681], ["Be", 0.8212, 0.5747, 0.608], ["O", 0.1956, 0.4376, 0.6333], ["Ti", 0.3724, 0.0969, 0.6924], ["Be", 0.5569, 0.6936, 0.6883], ["Ti", 0.9086, 0.9149, 0.5329], ["O", 0.9623, 0.2824, 0.9528], ["O", 0.201, 0.7429, 0.7165], ["O", 0.056, 0.6876, 0.9658], ["O", 0.3115, 0.2278, 0.4895], ["O", 0.779, 0.4535, 0.9605], ["O", 0.0917, 0.0689, 0.7738], ["O", 0.7474, 0.424, 0.5508], ["O", 0.0152, 0.797, 0.5553], ["O", 0.0323, 0.2095, 0.8552], ["O", 0.3231, 0.6868, 0.6505], ["Ti", 0.222, 0.5673, 0.6832], ["O", 0.8935, 0.6498, 0.7459], ["Ti", 0.5579, 0.4275, 0.8383], ["Ti", 0.6383, 0.1128, 0.9212], ["Ti", 0.096, 0.5009, 0.5862], ["O", 0.8585, 0.189, 0.7961], ["O", 0.6349, 0.1284, 0.456], ["O", 0.9437, 0.8171, 0.6392], ["O", 0.6581, 0.0009, 0.8688], ["O", 0.1528, 0.7195, 0.8882], ["Be", 0.1127, 0.0613, 0.575], ["Ti", 0.1448, 0.208, 0.7422], ["O", 0.2343, 0.7967, 0.4904], ["O", 0.8073, 0.6924, 0.5825], ["O", 0.2378, 0.2214, 0.9009], ["O", 0.4984, 0.4134, 0.6744], ["O", 0.6268, 0.624, 0.9859], ["O", 0.2226, 0.5192, 0.9446], ["O", 0.6092, 0.3241, 0.7384], ["Ti", 0.3869, 0.972, 0.5878], ["O", 0.2732, 0.8454, 0.7976], ["O", 0.9289, 0.442, 0.8752], ["O", 0.479, 0.0405, 0.9214], ["O", 0.117, 0.6221, 0.4543], ["O", 0.1083, 0.0011, 0.8649], ["Ti", 0.8411, 0.3543, 0.9193], ["O", 0.3534, 0.9547, 0.6486], ["O", 0.1833, 0.6252, 0.5636], ["O", 0.7547, 0.226, 0.9007], ["O", 0.3433, 0.2263, 0.7385], ["Be", 0.9399, 0.731, 0.5969], ["Ti", 0.1523, 0.8747, 0.7527], ["O", 0.7126, 0.9224, 0.674], ["O", 0.9189, 0.4979, 0.476], ["O", 0.1325, 0.3263, 0.7817], ["O", 0.3717, 0.8007, 0.567], ["O", 0.3176, 0.4896, 0.7172], ["O", 0.9112, 0.0702, 0.6522], ["O", 0.1225, 0.1182, 0.4548], ["Ti", 0.4708, 0.6868, 0.5934], ["O", 0.7633, 0.1304, 0.7172], ["O", 0.972, 0.5798, 0.6121], ["O", 0.1163, 0.1212, 0.9848], ["O", 0.7237, 0.8057, 0.7687], ["O", 0.0745, 0.5186, 0.7062], ["Ti", 0.3394, 0.8175, 0.6892], ["Ti", 0.8647, 0.2277, 0.6818], ["Ti", 0.8836, 0.3877, 0.5157], ["O", 0.856, 0.9469, 0.8143], ["O", 0.7909, 0.7566, 0.4966], ["Ti", 0.4389, 0.3708, 0.7377], ["O", 0.1791, 0.4351, 0.8617], ["Ti", 0.5644, 0.4797, 0.5505], ["O", 0.9259, 0.4527, 0.7962], ["O", 0.6965, 0.4743, 0.8739], ["O", 0.8244, 0.3999, 0.7069], ["O", 0.4752, 0.7659, 0.7213], ["Be", 0.6199, 0.8754, 0.6387], ["O", 0.8905, 0.2736, 0.6211], ["O", 0.7268, 0.4951, 0.6328], ["O", 0.7497, 0.9069, 0.5532], ["O", 0.3976, 0.1095, 0.5611], ["O", 0.5649, 0.2319, 0.9574], ["O", 0.6355, 0.6214, 0.4556], ["O", 0.5646, 0.9548, 0.6015], ["Ti", 0.6956, 0.2079, 0.7745], ["O", 0.5093, 0.458, 0.4957], ["O", 0.954, 0.9585, 0.4791], ["Be", 0.6642, 0.0404, 0.6989], ["Ti", 0.1725, 0.8446, 0.8532], ["O", 0.1628, 0.1849, 0.5925], ["Be", 0.138, 0.1366, 0.8807], ["O", 0.6566, 0.5702, 0.8033], ["Be", 0.5143, 0.3054, 0.6386], ["O", 0.7231, 0.0224, 0.9585], ["O", 0.4317, 0.5315, 0.5847], ["Ti", 0.3938, 0.908, 0.9262], ["O", 0.5254, 0.0628, 0.7013], ["Be", 0.8888, 0.1228, 0.6025], ["Ti", 0.8996, 0.782, 0.7851], ["O", 0.06, 0.8121, 0.8036], ["Ti", 0.9673, 0.0796, 0.8165], ["O", 0.4469, 0.0125, 0.488], ["Be", 0.384, 0.1229, 0.5108], ["O", 0.8598, 0.6934, 0.8349], ["O", 0.4356, 0.4011, 0.8786], ["O", 0.024, 0.3932, 0.5484], ["O", 0.9788, 0.8835, 0.7299], ["O", 0.5662, 0.7428, 0.642], ["Ti", 0.7253, 0.2971, 0.5995], ["O", 0.6259, 0.2861, 0.8219], ["O", 0.2739, 0.9649, 0.7229], ["Ti", 0.6629, 0.4451, 0.685], ["O", 0.2043, 0.9521, 0.5704], ["O", 0.9705, 0.0483, 0.567], ["Ti", 0.8909, 0.9169, 0.6776], ["Ti", 0.6009, 0.6979, 0.77], ["Be", 0.7291, 0.7456, 0.5448], ["Ti", 0.0513, 0.3694, 0.8344], ["O", 0.3676, 0.3684, 0.9756], ["O", 0.2593, 0.9456, 0.9579], ["O", 0.6694, 0.2702, 0.6553], ["Ti", 0.9385, 0.4954, 0.7367], ["O", 0.6291, 0.5989, 0.7147], ["O", 0.5967, 0.6582, 0.5533], ["O", 0.825, 0.2592, 0.484], ["O", 0.3986, 0.2146, 0.6446], ["Ti", 0.2869, 0.3762, 0.9034], ["Ti", 0.1953, 0.7897, 0.5468], ["O", 0.8839, 0.8643, 0.9857], ["O", 0.451, 0.4453, 0.789], ["Be", 0.3954, 0.846, 0.8229]]}, "definitions": "The barrier for holes is the channel's valence edge less the insulator's, and that for electrons is the insulator's conduction edge less the channel's. By our own rule, the glass's valence edge passes over one filled level for every 20 anions, which in oxides usually puts it 0.2 to 0.7 eV under the highest, and with nitrogen can put it further. Its conduction edge passes over up to as many empty levels that are spread over fewer than ten atoms.", "notes_on_the_results": {"why_null": "Most of this design's stacks have no gap, so charge can cross their interfaces and pin the line-up. The mean barriers are left null, as are those of each stack with no gap."}, "run_times": ["r²SCAN and HSE06 on the channel's crystal in our DFT code (8 atoms): 26 s on 16 vCPUs (Intel Xeon).", "melt, quench and vibrations of the glass with PET-MAD, 6 runs (108 atoms): 2,177 to 2,855 s each on 4 vCPUs (AMD EPYC).", "r²SCAN relaxation of the glass in our DFT code, 6 runs (108 atoms): 207 to 494 s each on 16 vCPUs (Intel Xeon).", "levels of the glass in our DFT code, once with HSE06 and twice with dielectric-dependent PBE0, 6 runs (108 atoms): 280 to 681 s each on 16 vCPUs (AMD EPYC, Intel Xeon).", "melt and quench of the insulator on the channel with PET-MAD, 10 runs (228 atoms): 713 to 1,749 s each on 16 vCPUs (AMD EPYC, Intel Xeon).", "r²SCAN relaxation of the stack in our DFT code, 10 runs (228 atoms): 120 to 302 s each on 16 vCPUs (AMD EPYC, Intel Xeon)."]}